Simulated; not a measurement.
{"formula": "Ba2MnTiO6", "space_group": "Fm-3m", "property": "refractive index and optical absorption", "method": {"name": "r²SCAN+U by independent particles, moved to HSE06's gap, without excitons, local fields, phonons or spin–orbit coupling", "program": "dft", "known_error": "We have no test on magnets, and in our tests on 54 other crystals with direct gaps over 1.2 eV, it missed the refractive index measured below the gap by 3% on average."}, "notes": ["In a magnet one shift for all transitions is crude, and those within an ion's own shell, which colour many such crystals, are missing. Its magnetic order, with its orbitals, has less symmetry than the given structure, and so adds to any difference between polarisations. Domains, or warmth, would average that part out.", "The onsets share the error of HSE06's gap. In our tests on 44 magnetic insulators of 3d metals, HSE06 missed the measured gap, mostly an edge of absorption, by 0.7 eV on average, and was usually too wide.", "The remaining notes are on the crystal's structure and ground state.", "In our tests on oxides, the gap in r²SCAN with a U missed measured ones by 0.5 eV on average, and was about as often too wide as too narrow.", "r²SCAN+U can choose the wrong magnetic order, or give one to a crystal that really has none."], "caution": "Some of these results are doubtful; see the notes after them.", "structure": {"cell": {"a": 7.899}, "sites": [["Ba", "8c", 0.25, 0.25, 0.25], ["Mn", "4a", 0, 0, 0], ["Ti", "4b", 0.5, 0.5, 0.5], ["O", "24e", 0.2471, 0, 0]], "relaxed_in": "r²SCAN+U (U = 1.7 eV on Mn and 1.4 eV on Ti)", "starting_structure": "a calculated one from the Alexandria database"}, "values": {"refractive_index_at_long_wavelengths": 2.44, "electronic_permittivity": 5.94, "refractive_index_at_589_nm": 2.62, "abbe_number": 8.6, "onset_of_direct_absorption_at_1_per_μm_eV": 2.93, "onset_above_band_gap_eV": 0.11, "onset_of_direct_absorption_at_10_per_μm_eV": 3.03, "direct_absorption_at_589_nm_per_μm": 0, "efficiency_of_an_ideal_solar_cell_0.5_μm_thick_by_direct_absorption_percent": 5.4}, "ground_state": {"method": "r²SCAN+U", "program": "dft", "energy_above_hull_meV_per_atom": 64, "magnetic_order": "antiferromagnetic"}, "notes_on_the_results": {"notes": ["Every transition is moved up by 1.08 eV, which makes the least direct gap 2.82 eV, as in HSE06. That is also its band gap.", "The transition across r²SCAN+U's least direct gap is forbidden or nearly so: its Kane energy 2|p|²/m is under 0.01 eV. The first transition at that point whose mean Kane energy is 1 eV or more lies 0.12 eV higher.", "Up to 10 eV, the mean ε₂, smoothed by 0.1 eV, has peaks of 4.7 at 3.8 eV, 8.5 at 5.2 eV, 8.4 at 6.0 eV and 2.8 at 7.8 eV.", "Sunlight (AM1.5G) offers 2.9 mA/cm² above the band gap of 2.82 eV, of which a film 500 nm thick on a mirror, with no reflection at its front, absorbs 2.3. With only the radiative loss of a perfect absorber with that gap, a film's efficiency would be 5.4%.", "The order of its spins splits polarisations that the given structure makes alike, so the spread of the onsets is unsure, and the birefringence may owe something to that order.", "The remaining notes are on the crystal's structure and ground state.", "The crystal lies 64 meV per atom above another structure of this formula, one from our own calculations in space group R3m.", "In rougher runs, whose k-points may differ, another magnetic order lies only 1.7 meV per Mn above the one that is given, and has a gap in r²SCAN+U that is about 0.5 eV narrower."]}, "run_times": {"this_property": ["HSE06 single point (20 atoms, 32 k-points, spin-polarised): 30 s on 16 vCPUs (AMD EPYC).", "r²SCAN+U single point with independent-particle optics (20 atoms, 256 k-points, 179 bands, k·p interpolation between the k-points, spin-polarised): 71 s on 16 vCPUs (AMD EPYC).", "r²SCAN+U single point with independent-particle optics (20 atoms, 256 k-points, 1 k-point for the optics, 68 empty bands, spin-polarised): 30 s on 16 vCPUs (AMD EPYC).", "Together these used 35 vCPU-minutes."]}}